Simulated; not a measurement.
{"formula": "RaCuCmO2(BO3)", "space_group": "P4bm", "property": "a calculation that gave no result", "of": {"calculation": "magnetocrystalline anisotropy", "settings": {"functional": "r2SCAN", "self-consistent": true}}, "method": {"name": "magnetocrystalline anisotropy, for the crystal as relaxed in r²SCAN+U (U = 3 eV on Cu)", "program": "dft"}, "notes": ["The remaining notes are on the crystal's structure and ground state.", "Nearly all the compounds of Cm and Ra from which the hull is built are copies of like elements' compounds, so a missing competing phase is likelier than usual.", "In our tests on ten oxides and oxychlorides of divalent Cu, the gap in r²SCAN with a U missed measured ones by 0.4 eV on average, and was from 1.0 too narrow to 0.4 too wide.", "With spin–orbit coupling a gap in r²SCAN+U is usually too narrow, so it needn't be nearer the real one than the gap without.", "r²SCAN+U can choose the wrong magnetic order, or give one to a crystal that really has none."], "structure": {"cell": {"a": 5.557, "c": 7.604}, "sites": [["Ra", "2a", 0, 0, 0], ["Cu", "2b", 0.5, 0, 0.2824], ["Cm", "2a", 0, 0, 0.4962], ["B", "2b", 0.5, 0, 0.7545], ["O", "2b", 0.5, 0, 0.9367], ["O", "4c", 0.1541, 0.6541, 0.667], ["O", "4c", 0.2533, 0.7533, 0.2967]], "relaxed_in": "r²SCAN+U (U = 3 eV on Cu)", "starting_structure": "a guess, made by putting other elements into another crystal's structure, with its cell estimated from like compounds, by learned potentials and a fit to DFT's volumes"}, "ground_state": {"method": "r²SCAN+U", "program": "dft", "energy_above_hull_meV_per_atom": 0, "magnetic_order": "antiferromagnetic"}, "notes_on_the_results": {"notes": ["The anisotropy is not settled, since the spins' response to spin–orbit coupling comes out unstable. An unstable response may be the method's fault, or the calculated collinear order may be no minimum."]}, "run_times": {"this_calculation": ["r²SCAN single point with force-theorem magnetic anisotropy, stopped by an error, 3 runs (18 atoms, 54 k-points, spin-polarised): 92 s to 2.7 min each on 16 vCPUs (Intel Xeon), summing to 6.4 min."]}}